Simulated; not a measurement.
{"formula": "Rb2CuAgH4", "space_group": "Fddd", "property": "effective masses", "method": {"name": "r²SCAN without spin–orbit coupling or phonons, as the bare bands' conductivity masses, averaged over each edge's carriers at 300 K", "program": "The DFT code and BoltzTraP2 26.3.1", "known_error": "In our tests against HSE06 with spin–orbit coupling, r²SCAN's mean masses were 8% off for the electrons of 12 semiconductors and 13% off for the holes of nine, which were mostly too light."}, "notes": ["A carrier's mass is the harmonic mean over directions.", "The distance to the next band is the least at one k-point, among the states within 0.1 eV of the edge.", "Coordinates of k are in the reciprocal axes of the conventional cell.", "The remaining notes are on the crystal's structure and ground state.", "The gap in r²SCAN is typically 20 to 30% too narrow, by our tests."], "structure": {"origin_choice": 2, "cell": {"a": 4.963, "b": 11.633, "c": 21.104}, "sites": [["Rb", "16g", 0.125, 0.125, 0.452], ["Cu", "8a", 0.125, 0.125, 0.125], ["Ag", "8b", 0.125, 0.125, 0.625], ["H", "32h", 0.0884, 0.2923, 0.3322]], "relaxed_in": "r²SCAN", "starting_structure": "a calculated one from the Alexandria database"}, "values": {"electron_mass_mₑ": 0.4, "electron_masses_by_direction_mₑ": {"along a": 0.27, "along b": 0.49, "along c": 0.61}, "electron_density_of_states_mass_mₑ": 0.67, "effective_density_of_conduction_states_at_300_K_per_cm3": 1.4e+19, "conduction_bottom_at": "near k = (0.49, 0.01, 0)", "distance_to_the_next_conduction_band_eV": 0.94, "hole_mass_mₑ": 1.7, "hole_masses_by_direction_mₑ": {"along a": 0.76, "along c": 2.7, "along b": 8.2}, "hole_density_of_states_mass_mₑ": 5.3, "effective_density_of_valence_states_at_300_K_per_cm3": 3e+20, "valence_top_at": "near k = (0.49, 0.01, 0)", "distance_to_the_next_valence_band_eV": 0.0}, "ground_state": {"method": "r²SCAN", "program": "dft", "energy_above_hull_meV_per_atom": 20, "magnetic_order": "none"}, "run_times": {"this_property": ["r²SCAN single point with band energies, 6 runs (16 atoms, 48 k-points): from 7 s (bands at 42 k-points) to 15 s (bands at 237 k-points) on 16 vCPUs, summing to 65 s.", "r²SCAN single point with band energies (16 atoms, 48 k-points, bands at 2 k-points): 10 s on 4 vCPUs (Intel Xeon).", "BoltzTraP2, band interpolation and Boltzmann transport (16 atoms, 5 bands, 643 irreducible k-points): 15 s on 4 vCPUs (Intel Xeon).", "Together these used 19 vCPU-minutes."]}}